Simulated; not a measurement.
{"formula": "Y2PdAl", "space_group": "P4/mmm", "property": "orbital make-up of the electronic states", "method": {"name": "r²SCAN, with Löwdin's projections of the states", "program": "our DFT code", "known_error": "In our tests on 61 crystals, our DFT code and VASP agreed within 0.05 eV on a centre and 1 point on a share nine times in ten, but another choice of orbitals often changes a share by 10 to 60% of itself, and typically moves a centre by 0.1 eV, or by 0.3 for an early metal's d and 0.7 for a metal's p."}, "notes": ["Our DFT code projects the states on free atoms' orbitals, made orthogonal by Löwdin's method, and our own script averages over energy, so counts and shares are approximate.", "A shell's centre is the mean energy of the middle 80% of its filled states, over all its element's atoms, and its marks are the means around their 10% and 90% points. Its count includes its share of the bonds, so a formally empty shell has one too.", "Energies are from the Fermi level, and states are counted down to −12 eV, or −17 for Y 4d and Al 3p. A shell may have gaps between its marks, so its centre is a mean and needn't be a level. Weight in a distant band can pull a mark far out, and the centre too.", "Densities of states are of both spins, and are converged to about 5%, except beside narrow peaks and in dips. Those at the Fermi level are averaged over about 0.1 eV, so beside a steep edge they take in its tail.", "The rest of the states lies in shells that aren't named, such as most elements' outer s, or in no orbital, as between the atoms. Most metals' empty p shells aren't projected on, so their neighbours' counts and shares take in part of that weight.", "The d shell of Y is wide enough to take in part of the neighbours' states, so its weight in the filled states and at the Fermi level can be too high."], "caution": "The crystal's structure or ground state is in some doubt; see the notes after the results.", "values": {"filled_shells": {"Y 4d": {"electrons_per_atom": 2.0, "centre_eV": -2.14, "lower_mark_eV": -4.5, "upper_mark_eV": -0.4}, "Pd 4d": {"electrons_per_atom": 9.3, "centre_eV": -3.18, "lower_mark_eV": -3.7, "upper_mark_eV": -2.3}, "Al 3p": {"electrons_per_atom": 2.3, "centre_eV": -2.01, "lower_mark_eV": -4.1, "upper_mark_eV": -0.5}}, "states_at_the_fermi_level_per_eV_per_atom": 0.51, "mean_states_per_eV_per_atom_in_ranges_from_the_fermi_level": {"−1.5 to 0 eV": 0.57, "−0.3 to 0 eV": 0.55, "0 to 0.3 eV": 0.44, "0 to 1.5 eV": 0.81}, "shares_at_the_fermi_level_percent": {"Y 4d": 57, "Al 3p": 18, "Pd 4d": 9, "the rest": 15}, "states_at_the_fermi_level_per_eV_per_atom_of_its_element": {"Y 4d": 0.58, "Pd 4d": 0.19, "Al 3p": 0.36}}, "structure": {"cell": {"a": 5.005, "c": 3.615}, "sites": [["Y", "2e", 0, 0.5, 0.5], ["Pd", "1a", 0, 0, 0], ["Al", "1c", 0.5, 0.5, 0]], "relaxed_in": "r²SCAN", "starting_structure": "a calculated one from the Alexandria database"}, "ground_state": {"method": "r²SCAN", "program": "our DFT code", "energy_above_hull_meV_per_atom": 75, "magnetic_order": "none"}, "notes_on_the_results": {"notes": ["Within 1.5 eV of the Fermi level the density of states, per eV and atom and averaged over about 0.1 eV, is highest (1.23) at +0.65 eV. Within 1.5 eV of the Fermi level it is lowest (0.43) at +0.15 eV.", "The remaining notes are on the crystal's structure and ground state.", "Another structure of this formula, one from Alexandria in space group P4/mmm too but with its atoms arranged differently, lies 30 meV per atom below the crystal."]}, "run_times": {"this_property": ["Our DFT code, r²SCAN single point with density of states (4 atoms, 490 k-points, 3,042-point k-mesh for the density of states): 23 s on 4 vCPUs (Intel Xeon)."]}}